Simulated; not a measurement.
{"material": "amorphous Nb₀.₆Ta₀.₄O₂.₅ on 4H-SiC", "family": "amorphous insulators on GaN and silicon carbide", "design": {"channel": "4H-SiC", "host": "Nb", "guest": "Ta", "share": 0.4, "nitrogen": 0}, "what": "one periodic stack of amorphous Nb₀.₆Ta₀.₄O₂.₅ and 4H-SiC(0001), with two interfaces", "formula": "Nb17Ta11C120H24O82Si120", "method": "Quenched from the melt with the learned potential PET-MAD, and partly relaxed in r²SCAN with the channel's inner planes held. The barriers use this stack's line-up, HSE06 edges for the channel, and dielectric-dependent PBE0 edges for the vibrating glass. The channel is two mirrored halves, whose backs are capped with hydrogen and face each other across a gap.", "check_against_measurements": {"summary": "Barriers for holes were compared with 18 photoemission values from three groups, mostly of simple oxides on GaN. A change of insulator within one group's values was 0.63 eV off, against 1.03 eV for predicting no change, but among the metal oxides alone it was hardly better than predicting no change. Barriers for electrons failed the same check (1.6 eV off, no better than no change), and oxynitrides, the interface's own dipole and the other properties are unchecked.", "properties": {"barrier for holes": {"bar": "missed, with an error in a change of 0.63 eV, where 0.5 was allowed and predicting no change gives 1.03", "least_change_taken_as_resolved": "0.65 eV"}}, "failed": {"barrier for electrons": "an error in a change of 1.63 eV, against a bar of 0.50 and 1.60 for predicting no change"}}, "known_limit": "Against 12 measured cases on GaN and SiC, ten of this method's conduction edges were within about 0.8 eV, as often high as low. MgO's was about 3 eV too low, and that of an oxide of Al and Ti 1.5 eV too high. So a change in the barrier for electrons between insulators was no better than predicting none.", "caveats": ["By our own rule, a cell is partly crystallised if its cations' strongest Bragg peak is over half a perfect crystal's. Glassy ones have 0.15 to 0.4 of it, and some lie between.", "The hybrid's gaps of these glasses can miss those of real films by about 2 eV either way. Silica's is 9.9 eV against a measured 8.9 (Afanas'ev and Stesmans, 2000), and MgO's barriers on GaN are 2.3 eV for holes and 0.1 for electrons, against a measured 1.2 and 2.8 (Supardan and colleagues, 2019)."], "quench_ps": 13.8, "partly_crystallised": false, "strongest_bragg_peak_of_the_cations": 0.24, "barriers_ev": {"electrons": -0.59, "holes": 2.508}, "r2scan_gap_at_one_k_point_ev": 1.618, "largest_force_left_ev_angstrom": 0.086, "structure_from_learned_potential": {"lattice_angstrom": [[9.228, 5.328, 0.0], [-9.228, 5.328, 0.0], [0.0, 0.0, 50.112]], "sites_fractional": [["Si", 0.005, 0.5072, 0.5476], ["Si", 0.1672, 0.837, 0.5463], ["Si", 0.9981, 0.0023, 0.5468], ["Si", 0.1671, 0.3346, 0.5473], ["Si", 0.333, 0.6674, 0.545], ["Si", 0.333, 0.1713, 0.547], ["Si", 0.4994, 0.5009, 0.5473], ["Si", 0.6622, 0.8379, 0.5486], ["Si", 0.5042, 0.0055, 0.5477], ["Si", 0.6685, 0.3379, 0.5475], ["Si", 0.831, 0.6667, 0.5477], ["Si", 0.8366, 0.1707, 0.5471], ["C", 0.1681, 0.6713, 0.5333], ["C", 0.3355, 0.0044, 0.5353], ["C", 0.1656, 0.1679, 0.5341], ["C", 0.3337, 0.5001, 0.5342], ["C", 0.4991, 0.8369, 0.5342], ["C", 0.5012, 0.3358, 0.5342], ["C", 0.6653, 0.6707, 0.5355], ["C", 0.8307, 0.001, 0.5346], ["C", 0.6696, 0.1715, 0.535], ["C", 0.8356, 0.5029, 0.5347], ["C", 0.9987, 0.8347, 0.5351], ["C", 0.0024, 0.338, 0.5349], ["Si", 0.1666, 0.6674, 0.4963], ["Si", 0.334, 0.0008, 0.497], ["Si", 0.1664, 0.167, 0.4967], ["Si", 0.3334, 0.4995, 0.4966], ["Si", 0.5002, 0.8343, 0.4967], ["Si", 0.5002, 0.3338, 0.4968], ["Si", 0.6663, 0.6676, 0.4973], ["Si", 0.8324, 0.9998, 0.497], ["Si", 0.6673, 0.1677, 0.4971], ["Si", 0.8337, 0.5003, 0.497], ["Si", 0.9994, 0.8332, 0.497], ["Si", 0.0004, 0.3341, 0.497], ["C", 0.1667, 0.5, 0.4842], ["C", 0.3333, 0.8333, 0.4842], ["C", 0.1667, 1.0, 0.4842], ["C", 0.3333, 0.3333, 0.4842], ["C", 0.5, 0.6667, 0.4842], ["C", 0.5, 0.1667, 0.4842], ["C", 0.6667, 0.5, 0.4842], ["C", 0.8333, 0.8333, 0.4842], ["C", 0.6667, 1.0, 0.4842], ["C", 0.8333, 0.3333, 0.4842], ["C", 0.0, 0.6667, 0.4842], ["C", 0.0, 0.1667, 0.4842], ["Si", 0.1667, 0.5, 0.4464], ["Si", 0.3333, 0.8333, 0.4464], ["Si", 0.1667, 1.0, 0.4464], ["Si", 0.3333, 0.3333, 0.4464], ["Si", 0.5, 0.6667, 0.4464], ["Si", 0.5, 0.1667, 0.4464], ["Si", 0.6667, 0.5, 0.4464], ["Si", 0.8333, 0.8333, 0.4464], ["Si", 0.6667, 1.0, 0.4464], ["Si", 0.8333, 0.3333, 0.4464], ["Si", 0.0, 0.6667, 0.4464], ["Si", 0.0, 0.1667, 0.4464], ["C", 0.1667, 0.6667, 0.4338], ["C", 0.3333, 0.0, 0.4338], ["C", 0.1667, 0.1667, 0.4338], ["C", 0.3333, 0.5, 0.4338], ["C", 0.5, 0.8333, 0.4338], ["C", 0.5, 0.3333, 0.4338], ["C", 0.6667, 0.6667, 0.4338], ["C", 0.8333, 0.0, 0.4338], ["C", 0.6667, 0.1667, 0.4338], ["C", 0.8333, 0.5, 0.4338], ["C", 0.0, 0.8333, 0.4338], ["C", 0.0, 0.3333, 0.4338], ["Si", 0.1667, 0.6667, 0.3961], ["Si", 0.3333, 0.0, 0.3961], ["Si", 0.1667, 0.1667, 0.3961], ["Si", 0.3333, 0.5, 0.3961], ["Si", 0.5, 0.8333, 0.3961], ["Si", 0.5, 0.3333, 0.3961], ["Si", 0.6667, 0.6667, 0.3961], ["Si", 0.8333, 0.0, 0.3961], ["Si", 0.6667, 0.1667, 0.3961], ["Si", 0.8333, 0.5, 0.3961], ["Si", 0.0, 0.8333, 0.3961], ["Si", 0.0, 0.3333, 0.3961], ["C", 1.0, 0.5, 0.3837], ["C", 0.1667, 0.8333, 0.3837], ["C", 0.0, 0.0, 0.3837], ["C", 0.1667, 0.3333, 0.3837], ["C", 0.3333, 0.6667, 0.3837], ["C", 0.3333, 0.1667, 0.3837], ["C", 0.5, 0.5, 0.3837], ["C", 0.6667, 0.8333, 0.3837], ["C", 0.5, 1.0, 0.3837], ["C", 0.6667, 0.3333, 0.3837], ["C", 0.8333, 0.6667, 0.3837], ["C", 0.8333, 0.1667, 0.3837], ["Si", 1.0, 0.5, 0.3459], ["Si", 0.1667, 0.8333, 0.3459], ["Si", 0.0, 0.0, 0.3459], ["Si", 0.1667, 0.3333, 0.3459], ["Si", 0.3333, 0.6667, 0.3459], ["Si", 0.3333, 0.1667, 0.3459], ["Si", 0.5, 0.5, 0.3459], ["Si", 0.6667, 0.8333, 0.3459], ["Si", 0.5, 1.0, 0.3459], ["Si", 0.6667, 0.3333, 0.3459], ["Si", 0.8333, 0.6667, 0.3459], ["Si", 0.8333, 0.1667, 0.3459], ["C", 0.1667, 0.6667, 0.3333], ["C", 0.3333, 0.0, 0.3333], ["C", 0.1667, 0.1667, 0.3333], ["C", 0.3333, 0.5, 0.3333], ["C", 0.5, 0.8333, 0.3333], ["C", 0.5, 0.3333, 0.3333], ["C", 0.6667, 0.6667, 0.3333], ["C", 0.8333, 0.0, 0.3333], ["C", 0.6667, 0.1667, 0.3333], ["C", 0.8333, 0.5, 0.3333], ["C", 0.0, 0.8333, 0.3333], ["C", 0.0, 0.3333, 0.3333], ["H", 0.1667, 0.6667, 0.3119], ["H", 0.3333, 0.0, 0.3119], ["H", 0.1667, 0.1667, 0.3119], ["H", 0.3333, 0.5, 0.3119], ["H", 0.5, 0.8333, 0.3119], ["H", 0.5, 0.3333, 0.3119], ["H", 0.6667, 0.6667, 0.3119], ["H", 0.8333, 0.0, 0.3119], ["H", 0.6667, 0.1667, 0.3119], ["H", 0.8333, 0.5, 0.3119], ["H", 0.0, 0.8333, 0.3119], ["H", 0.0, 0.3333, 0.3119], ["Si", 0.0028, 0.5014, 0.0028], ["Si", 0.1686, 0.8412, 0.9987], ["Si", 0.9954, 0.0074, 0.9968], ["Si", 0.1666, 0.3345, 0.9998], ["Si", 0.3336, 0.6715, 0.0], ["Si", 0.3338, 0.171, 0.0007], ["Si", 0.4962, 0.5013, 0.9984], ["Si", 0.6651, 0.8334, 0.0008], ["Si", 0.4959, 0.0036, 0.0003], ["Si", 0.6724, 0.3362, 0.9997], ["Si", 0.8371, 0.6616, 0.9972], ["Si", 0.8296, 0.166, 0.0026], ["C", 0.1687, 0.6738, 0.0125], ["C", 0.3313, 0.0037, 0.0133], ["C", 0.1648, 0.1674, 0.0121], ["C", 0.3322, 0.5023, 0.0123], ["C", 0.5001, 0.8372, 0.0128], ["C", 0.5027, 0.3377, 0.0114], ["C", 0.6676, 0.6648, 0.0108], ["C", 0.8312, 0.9989, 0.013], ["C", 0.6635, 0.1677, 0.0132], ["C", 0.8348, 0.5007, 0.0137], ["C", 0.9981, 0.8373, 0.0096], ["C", 0.0008, 0.3325, 0.0136], ["Si", 0.1675, 0.6688, 0.0502], ["Si", 0.3326, 0.0004, 0.0504], ["Si", 0.1657, 0.1661, 0.0498], ["Si", 0.3333, 0.5003, 0.05], ["Si", 0.5001, 0.8342, 0.0502], ["Si", 0.5008, 0.3346, 0.0497], ["Si", 0.6671, 0.6657, 0.0493], ["Si", 0.8333, 0.9992, 0.0503], ["Si", 0.6657, 0.1669, 0.0505], ["Si", 0.8331, 0.5004, 0.0505], ["Si", 0.9994, 0.8343, 0.0488], ["Si", 0.0006, 0.3331, 0.0507], ["C", 0.1667, 0.5, 0.0627], ["C", 0.3333, 0.8333, 0.0627], ["C", 0.1667, 1.0, 0.0627], ["C", 0.3333, 0.3333, 0.0627], ["C", 0.5, 0.6667, 0.0627], ["C", 0.5, 0.1667, 0.0627], ["C", 0.6667, 0.5, 0.0627], ["C", 0.8333, 0.8333, 0.0627], ["C", 0.6667, 1.0, 0.0627], ["C", 0.8333, 0.3333, 0.0627], ["C", 0.0, 0.6667, 0.0627], ["C", 0.0, 0.1667, 0.0627], ["Si", 0.1667, 0.5, 0.1005], ["Si", 0.3333, 0.8333, 0.1005], ["Si", 0.1667, 1.0, 0.1005], ["Si", 0.3333, 0.3333, 0.1005], ["Si", 0.5, 0.6667, 0.1005], ["Si", 0.5, 0.1667, 0.1005], ["Si", 0.6667, 0.5, 0.1005], ["Si", 0.8333, 0.8333, 0.1005], ["Si", 0.6667, 1.0, 0.1005], ["Si", 0.8333, 0.3333, 0.1005], ["Si", 0.0, 0.6667, 0.1005], ["Si", 0.0, 0.1667, 0.1005], ["C", 0.1667, 0.6667, 0.1131], ["C", 0.3333, 0.0, 0.1131], ["C", 0.1667, 0.1667, 0.1131], ["C", 0.3333, 0.5, 0.1131], ["C", 0.5, 0.8333, 0.1131], ["C", 0.5, 0.3333, 0.1131], ["C", 0.6667, 0.6667, 0.1131], ["C", 0.8333, 0.0, 0.1131], ["C", 0.6667, 0.1667, 0.1131], ["C", 0.8333, 0.5, 0.1131], ["C", 0.0, 0.8333, 0.1131], ["C", 0.0, 0.3333, 0.1131], ["Si", 0.1667, 0.6667, 0.1507], ["Si", 0.3333, 0.0, 0.1507], ["Si", 0.1667, 0.1667, 0.1507], ["Si", 0.3333, 0.5, 0.1507], ["Si", 0.5, 0.8333, 0.1507], ["Si", 0.5, 0.3333, 0.1507], ["Si", 0.6667, 0.6667, 0.1507], ["Si", 0.8333, 0.0, 0.1507], ["Si", 0.6667, 0.1667, 0.1507], ["Si", 0.8333, 0.5, 0.1507], ["Si", 0.0, 0.8333, 0.1507], ["Si", 0.0, 0.3333, 0.1507], ["C", 1.0, 0.5, 0.1632], ["C", 0.1667, 0.8333, 0.1632], ["C", 0.0, 0.0, 0.1632], ["C", 0.1667, 0.3333, 0.1632], ["C", 0.3333, 0.6667, 0.1632], ["C", 0.3333, 0.1667, 0.1632], ["C", 0.5, 0.5, 0.1632], ["C", 0.6667, 0.8333, 0.1632], ["C", 0.5, 1.0, 0.1632], ["C", 0.6667, 0.3333, 0.1632], ["C", 0.8333, 0.6667, 0.1632], ["C", 0.8333, 0.1667, 0.1632], ["Si", 1.0, 0.5, 0.201], ["Si", 0.1667, 0.8333, 0.201], ["Si", 0.0, 0.0, 0.201], ["Si", 0.1667, 0.3333, 0.201], ["Si", 0.3333, 0.6667, 0.201], ["Si", 0.3333, 0.1667, 0.201], ["Si", 0.5, 0.5, 0.201], ["Si", 0.6667, 0.8333, 0.201], ["Si", 0.5, 1.0, 0.201], ["Si", 0.6667, 0.3333, 0.201], ["Si", 0.8333, 0.6667, 0.201], ["Si", 0.8333, 0.1667, 0.201], ["C", 0.1667, 0.6667, 0.2136], ["C", 0.3333, 0.0, 0.2136], ["C", 0.1667, 0.1667, 0.2136], ["C", 0.3333, 0.5, 0.2136], ["C", 0.5, 0.8333, 0.2136], ["C", 0.5, 0.3333, 0.2136], ["C", 0.6667, 0.6667, 0.2136], ["C", 0.8333, 0.0, 0.2136], ["C", 0.6667, 0.1667, 0.2136], ["C", 0.8333, 0.5, 0.2136], ["C", 0.0, 0.8333, 0.2136], ["C", 0.0, 0.3333, 0.2136], ["H", 0.1667, 0.6667, 0.2349], ["H", 0.3333, 0.0, 0.2349], ["H", 0.1667, 0.1667, 0.2349], ["H", 0.3333, 0.5, 0.2349], ["H", 0.5, 0.8333, 0.2349], ["H", 0.5, 0.3333, 0.2349], ["H", 0.6667, 0.6667, 0.2349], ["H", 0.8333, 0.0, 0.2349], ["H", 0.6667, 0.1667, 0.2349], ["H", 0.8333, 0.5, 0.2349], ["H", 0.0, 0.8333, 0.2349], ["H", 0.0, 0.3333, 0.2349], ["O", 0.6277, 0.6778, 0.917], ["O", 0.6302, 0.2429, 0.8225], ["Ta", 0.668, 0.4993, 0.6036], ["O", 0.4776, 0.8247, 0.9234], ["O", 0.5907, 0.6382, 0.6772], ["O", 0.3123, 0.542, 0.9249], ["O", 0.4748, 0.0122, 0.9683], ["O", 0.7742, 0.5112, 0.6357], ["O", 0.1484, 0.1655, 0.6226], ["O", 0.7599, 0.4919, 0.9141], ["O", 0.2705, 0.8744, 0.9117], ["Ta", 0.7439, 0.6505, 0.6555], ["O", 0.4421, 0.0546, 0.6723], ["O", 0.1699, 0.9837, 0.6925], ["Ta", 0.2884, 0.8643, 0.866], ["O", 0.978, 0.2834, 0.6303], ["O", 0.6411, 0.1073, 0.634], ["O", 0.3846, 0.9832, 0.7282], ["O", 0.1706, 0.3264, 0.5801], ["Nb", 0.7721, 0.3882, 0.797], ["O", 0.9819, 0.0364, 0.9647], ["O", 0.4871, 0.3554, 0.6229], ["Nb", 0.9817, 0.8294, 0.698], ["O", 0.112, 0.2405, 0.9201], ["O", 0.9296, 0.4524, 0.727], ["O", 0.3286, 0.1852, 0.5794], ["Nb", 0.9567, 0.5076, 0.6947], ["O", 0.5649, 0.3931, 0.8664], ["O", 0.9562, 0.7724, 0.7358], ["Nb", 0.2413, 0.6694, 0.9158], ["O", 0.6243, 0.199, 0.7104], ["Nb", 0.6547, 0.1531, 0.6707], ["Ta", 0.5591, 0.2246, 0.8567], ["O", 0.9035, 0.8008, 0.8141], ["Nb", 0.5867, 0.9399, 0.6097], ["O", 0.7832, 0.0335, 0.9168], ["O", 0.1893, 0.8692, 0.9659], ["O", 0.1289, 0.8466, 0.7807], ["Ta", 0.3348, 0.0115, 0.9422], ["O", 0.8133, 0.3412, 0.6731], ["Ta", 0.5562, 0.7995, 0.6797], ["O", 0.8245, 0.5754, 0.7788], ["Ta", 0.8984, 0.7018, 0.8443], ["O", 0.3466, 0.6827, 0.9677], ["O", 0.0334, 0.5346, 0.5796], ["Ta", 0.3073, 0.914, 0.6955], ["O", 0.3765, 0.8379, 0.616], ["O", 0.5265, 0.0161, 0.58], ["O", 0.6661, 0.6616, 0.6232], ["Nb", 0.5869, 0.1285, 0.7446], ["O", 0.7562, 0.6728, 0.8694], ["O", 0.9152, 0.964, 0.7117], ["O", 0.5553, 0.8218, 0.6439], ["O", 0.3715, 0.0737, 0.8652], ["Nb", 0.6324, 0.5289, 0.8975], ["Nb", 0.7725, 0.9342, 0.7359], ["O", 0.0832, 0.7988, 0.8611], ["O", 0.7397, 0.0856, 0.7461], ["Nb", 0.288, 0.2974, 0.9375], ["O", 0.9085, 0.3518, 0.7938], ["O", 0.8508, 0.1698, 0.5797], ["O", 0.6431, 0.2889, 0.7661], ["O", 0.0529, 0.6008, 0.9238], ["O", 0.8235, 0.1586, 0.9706], ["O", 0.0085, 0.497, 0.9708], ["Nb", 0.6087, 0.0244, 0.903], ["O", 0.8494, 0.6313, 0.9656], ["O", 0.4496, 0.3951, 0.9142], ["O", 0.5254, 0.1077, 0.9221], ["Nb", 0.504, 0.6865, 0.9439], ["O", 0.3237, 0.6581, 0.5777], ["O", 0.6842, 0.1953, 0.8782], ["O", 0.3382, 0.1792, 0.9675], ["O", 0.1135, 0.6071, 0.6317], ["Nb", 0.2034, 0.7014, 0.5988], ["O", 0.1096, 0.7302, 0.6959], ["O", 0.6475, 0.816, 0.968], ["O", 0.1682, 0.8327, 0.5795], ["Nb", 0.3141, 0.3091, 0.6059], ["O", 0.4942, 0.9152, 0.8745], ["Nb", 0.9594, 0.1235, 0.6054], ["O", 0.2649, 0.1194, 0.9234], ["O", 0.64, 0.8476, 0.5811], ["O", 0.8181, 0.8679, 0.7671], ["O", 0.7997, 0.9909, 0.6218], ["O", 0.6692, 0.3547, 0.58], ["O", 0.8977, 0.837, 0.6632], ["O", 0.9901, 0.0087, 0.5792], ["O", 0.701, 0.3451, 0.9673], ["O", 0.3757, 0.7754, 0.6883], ["Ta", 0.867, 0.4704, 0.9451], ["O", 0.6906, 0.0088, 0.6845], ["O", 0.4954, 0.488, 0.5802], ["Ta", 0.9325, 0.163, 0.9404], ["O", 0.6071, 0.7964, 0.7207], ["O", 0.1662, 0.3244, 0.967], ["Nb", 0.9291, 0.7691, 0.7729], ["O", 0.3153, 0.8519, 0.8293], ["O", 0.1072, 0.4663, 0.6809], ["Nb", 0.1268, 0.447, 0.6441], ["O", 0.8465, 0.5227, 0.831], ["O", 0.4731, 0.9945, 0.7753], ["O", 0.2408, 0.6692, 0.879], ["O", 0.4735, 0.5017, 0.9652], ["O", 0.8935, 0.3157, 0.9304], ["O", 0.8426, 0.6121, 0.6886], ["Ta", 0.3156, 0.9529, 0.7971], ["O", 0.2923, 0.4594, 0.6309], ["O", 0.8113, 0.6471, 0.58], ["O", 0.333, 0.1157, 0.8078]]}, "structure_after_r2scan": {"lattice_angstrom": [[9.228, 5.328, 0.0], [-9.228, 5.328, 0.0], [0.0, 0.0, 50.112]], "sites_fractional": [["Si", 0.0048, 0.5047, 0.5471], ["Si", 0.1679, 0.8349, 0.5462], ["Si", 0.9982, 0.9996, 0.5464], ["Si", 0.1673, 0.3322, 0.547], ["Si", 0.3326, 0.6647, 0.5448], ["Si", 0.333, 0.1687, 0.5466], ["Si", 0.4997, 0.4986, 0.5471], ["Si", 0.6621, 0.8337, 0.5479], ["Si", 0.5045, 0.0028, 0.5474], ["Si", 0.6682, 0.3348, 0.5468], ["Si", 0.8309, 0.6637, 0.5473], ["Si", 0.8366, 0.1683, 0.5468], ["C", 0.1682, 0.6694, 0.5332], ["C", 0.3359, 0.0024, 0.5353], ["C", 0.1656, 0.1656, 0.5339], ["C", 0.3339, 0.4981, 0.5342], ["C", 0.4989, 0.8341, 0.5341], ["C", 0.501, 0.3335, 0.5341], ["C", 0.6656, 0.668, 0.5353], ["C", 0.8307, 0.9986, 0.5345], ["C", 0.6695, 0.1689, 0.5348], ["C", 0.8356, 0.5004, 0.5345], ["C", 0.9989, 0.8322, 0.5352], ["C", 0.0024, 0.3359, 0.5349], ["Si", 0.1666, 0.6671, 0.4962], ["Si", 0.3341, 0.0004, 0.497], ["Si", 0.1664, 0.1666, 0.4966], ["Si", 0.3334, 0.4991, 0.4965], ["Si", 0.5001, 0.8338, 0.4966], ["Si", 0.5001, 0.3334, 0.4967], ["Si", 0.6663, 0.667, 0.4971], ["Si", 0.8324, 0.9994, 0.4968], ["Si", 0.6673, 0.1672, 0.4969], ["Si", 0.8339, 0.4999, 0.4968], ["Si", 0.9995, 0.8327, 0.4969], ["Si", 0.0004, 0.3339, 0.4969], ["C", 0.1667, 0.5, 0.4842], ["C", 0.3333, 0.8333, 0.4842], ["C", 0.1667, 1.0, 0.4842], ["C", 0.3333, 0.3333, 0.4842], ["C", 0.5, 0.6667, 0.4842], ["C", 0.5, 0.1667, 0.4842], ["C", 0.6667, 0.5, 0.4842], ["C", 0.8333, 0.8333, 0.4842], ["C", 0.6667, 1.0, 0.4842], ["C", 0.8333, 0.3333, 0.4842], ["C", 0.0, 0.6667, 0.4842], ["C", 0.0, 0.1667, 0.4842], ["Si", 0.1667, 0.5, 0.4464], ["Si", 0.3333, 0.8333, 0.4464], ["Si", 0.1667, 1.0, 0.4464], ["Si", 0.3333, 0.3333, 0.4464], ["Si", 0.5, 0.6667, 0.4464], ["Si", 0.5, 0.1667, 0.4464], ["Si", 0.6667, 0.5, 0.4464], ["Si", 0.8333, 0.8333, 0.4464], ["Si", 0.6667, 1.0, 0.4464], ["Si", 0.8333, 0.3333, 0.4464], ["Si", 0.0, 0.6667, 0.4464], ["Si", 0.0, 0.1667, 0.4464], ["C", 0.1667, 0.6667, 0.4338], ["C", 0.3333, 0.0, 0.4338], ["C", 0.1667, 0.1667, 0.4338], ["C", 0.3333, 0.5, 0.4338], ["C", 0.5, 0.8333, 0.4338], ["C", 0.5, 0.3333, 0.4338], ["C", 0.6667, 0.6667, 0.4338], ["C", 0.8333, 0.0, 0.4338], ["C", 0.6667, 0.1667, 0.4338], ["C", 0.8333, 0.5, 0.4338], ["C", 0.0, 0.8333, 0.4338], ["C", 0.0, 0.3333, 0.4338], ["Si", 0.1667, 0.6667, 0.3961], ["Si", 0.3333, 0.0, 0.3961], ["Si", 0.1667, 0.1667, 0.3961], ["Si", 0.3333, 0.5, 0.3961], ["Si", 0.5, 0.8333, 0.3961], ["Si", 0.5, 0.3333, 0.3961], ["Si", 0.6667, 0.6667, 0.3961], ["Si", 0.8333, 0.0, 0.3961], ["Si", 0.6667, 0.1667, 0.3961], ["Si", 0.8333, 0.5, 0.3961], ["Si", 0.0, 0.8333, 0.3961], ["Si", 0.0, 0.3333, 0.3961], ["C", 1.0, 0.5, 0.3837], ["C", 0.1667, 0.8333, 0.3837], ["C", 0.0, 0.0, 0.3837], ["C", 0.1667, 0.3333, 0.3837], ["C", 0.3333, 0.6667, 0.3837], ["C", 0.3333, 0.1667, 0.3837], ["C", 0.5, 0.5, 0.3837], ["C", 0.6667, 0.8333, 0.3837], ["C", 0.5, 1.0, 0.3837], ["C", 0.6667, 0.3333, 0.3837], ["C", 0.8333, 0.6667, 0.3837], ["C", 0.8333, 0.1667, 0.3837], ["Si", 1.0, 0.5, 0.3459], ["Si", 0.1667, 0.8333, 0.3459], ["Si", 0.0, 0.0, 0.3459], ["Si", 0.1667, 0.3333, 0.3459], ["Si", 0.3333, 0.6667, 0.3459], ["Si", 0.3333, 0.1667, 0.3459], ["Si", 0.5, 0.5, 0.3459], ["Si", 0.6667, 0.8333, 0.3459], ["Si", 0.5, 1.0, 0.3459], ["Si", 0.6667, 0.3333, 0.3459], ["Si", 0.8333, 0.6667, 0.3459], ["Si", 0.8333, 0.1667, 0.3459], ["C", 0.1667, 0.6667, 0.3333], ["C", 0.3333, 0.0, 0.3333], ["C", 0.1667, 0.1667, 0.3333], ["C", 0.3333, 0.5, 0.3333], ["C", 0.5, 0.8333, 0.3333], ["C", 0.5, 0.3333, 0.3333], ["C", 0.6667, 0.6667, 0.3333], ["C", 0.8333, 0.0, 0.3333], ["C", 0.6667, 0.1667, 0.3333], ["C", 0.8333, 0.5, 0.3333], ["C", 0.0, 0.8333, 0.3333], ["C", 0.0, 0.3333, 0.3333], ["H", 0.1667, 0.6667, 0.3119], ["H", 0.3333, 0.0, 0.3119], ["H", 0.1667, 0.1667, 0.3119], ["H", 0.3333, 0.5, 0.3119], ["H", 0.5, 0.8333, 0.3119], ["H", 0.5, 0.3333, 0.3119], ["H", 0.6667, 0.6667, 0.3119], ["H", 0.8333, 0.0, 0.3119], ["H", 0.6667, 0.1667, 0.3119], ["H", 0.8333, 0.5, 0.3119], ["H", 0.0, 0.8333, 0.3119], ["H", 0.0, 0.3333, 0.3119], ["Si", 0.0009, 0.4967, 0.0026], ["Si", 0.1668, 0.8352, 0.9991], ["Si", 0.9949, 0.0063, 0.9967], ["Si", 0.1695, 0.332, 0.0003], ["Si", 0.3327, 0.6673, 0.0003], ["Si", 0.3327, 0.1663, 0.0005], ["Si", 0.4986, 0.5008, 0.9996], ["Si", 0.6646, 0.8314, 0.0005], ["Si", 0.4949, 0.0002, 0.0003], ["Si", 0.6703, 0.3324, 0.0], ["Si", 0.8359, 0.6592, 0.9977], ["Si", 0.8274, 0.1619, 0.0023], ["C", 0.1669, 0.6686, 0.0124], ["C", 0.33, 0.9999, 0.0132], ["C", 0.1652, 0.1643, 0.0121], ["C", 0.333, 0.5004, 0.0128], ["C", 0.4994, 0.8343, 0.0125], ["C", 0.5012, 0.3342, 0.0113], ["C", 0.6692, 0.6647, 0.0112], ["C", 0.8304, 0.9964, 0.0129], ["C", 0.6626, 0.1648, 0.0133], ["C", 0.8341, 0.4981, 0.0136], ["C", 0.9976, 0.8351, 0.0093], ["C", 0.0004, 0.3287, 0.013], ["Si", 0.1671, 0.6677, 0.0502], ["Si", 0.3323, 0.9998, 0.0504], ["Si", 0.1658, 0.1654, 0.0499], ["Si", 0.3332, 0.5, 0.0502], ["Si", 0.5001, 0.8338, 0.0502], ["Si", 0.5004, 0.3337, 0.0498], ["Si", 0.6676, 0.6661, 0.0496], ["Si", 0.8331, 0.9987, 0.0503], ["Si", 0.6655, 0.1662, 0.0505], ["Si", 0.833, 0.4999, 0.0505], ["Si", 0.9992, 0.834, 0.0489], ["Si", 0.0004, 0.3322, 0.0505], ["C", 0.1667, 0.5, 0.0627], ["C", 0.3333, 0.8333, 0.0627], ["C", 0.1667, 1.0, 0.0627], ["C", 0.3333, 0.3333, 0.0627], ["C", 0.5, 0.6667, 0.0627], ["C", 0.5, 0.1667, 0.0627], ["C", 0.6667, 0.5, 0.0627], ["C", 0.8333, 0.8333, 0.0627], ["C", 0.6667, 1.0, 0.0627], ["C", 0.8333, 0.3333, 0.0627], ["C", 0.0, 0.6667, 0.0627], ["C", 0.0, 0.1667, 0.0627], ["Si", 0.1667, 0.5, 0.1005], ["Si", 0.3333, 0.8333, 0.1005], ["Si", 0.1667, 1.0, 0.1005], ["Si", 0.3333, 0.3333, 0.1005], ["Si", 0.5, 0.6667, 0.1005], ["Si", 0.5, 0.1667, 0.1005], ["Si", 0.6667, 0.5, 0.1005], ["Si", 0.8333, 0.8333, 0.1005], ["Si", 0.6667, 1.0, 0.1005], ["Si", 0.8333, 0.3333, 0.1005], ["Si", 0.0, 0.6667, 0.1005], ["Si", 0.0, 0.1667, 0.1005], ["C", 0.1667, 0.6667, 0.1131], ["C", 0.3333, 0.0, 0.1131], ["C", 0.1667, 0.1667, 0.1131], ["C", 0.3333, 0.5, 0.1131], ["C", 0.5, 0.8333, 0.1131], ["C", 0.5, 0.3333, 0.1131], ["C", 0.6667, 0.6667, 0.1131], ["C", 0.8333, 0.0, 0.1131], ["C", 0.6667, 0.1667, 0.1131], ["C", 0.8333, 0.5, 0.1131], ["C", 0.0, 0.8333, 0.1131], ["C", 0.0, 0.3333, 0.1131], ["Si", 0.1667, 0.6667, 0.1507], ["Si", 0.3333, 0.0, 0.1507], ["Si", 0.1667, 0.1667, 0.1507], ["Si", 0.3333, 0.5, 0.1507], ["Si", 0.5, 0.8333, 0.1507], ["Si", 0.5, 0.3333, 0.1507], ["Si", 0.6667, 0.6667, 0.1507], ["Si", 0.8333, 0.0, 0.1507], ["Si", 0.6667, 0.1667, 0.1507], ["Si", 0.8333, 0.5, 0.1507], ["Si", 0.0, 0.8333, 0.1507], ["Si", 0.0, 0.3333, 0.1507], ["C", 1.0, 0.5, 0.1632], ["C", 0.1667, 0.8333, 0.1632], ["C", 0.0, 0.0, 0.1632], ["C", 0.1667, 0.3333, 0.1632], ["C", 0.3333, 0.6667, 0.1632], ["C", 0.3333, 0.1667, 0.1632], ["C", 0.5, 0.5, 0.1632], ["C", 0.6667, 0.8333, 0.1632], ["C", 0.5, 1.0, 0.1632], ["C", 0.6667, 0.3333, 0.1632], ["C", 0.8333, 0.6667, 0.1632], ["C", 0.8333, 0.1667, 0.1632], ["Si", 1.0, 0.5, 0.201], ["Si", 0.1667, 0.8333, 0.201], ["Si", 0.0, 0.0, 0.201], ["Si", 0.1667, 0.3333, 0.201], ["Si", 0.3333, 0.6667, 0.201], ["Si", 0.3333, 0.1667, 0.201], ["Si", 0.5, 0.5, 0.201], ["Si", 0.6667, 0.8333, 0.201], ["Si", 0.5, 1.0, 0.201], ["Si", 0.6667, 0.3333, 0.201], ["Si", 0.8333, 0.6667, 0.201], ["Si", 0.8333, 0.1667, 0.201], ["C", 0.1667, 0.6667, 0.2136], ["C", 0.3333, 0.0, 0.2136], ["C", 0.1667, 0.1667, 0.2136], ["C", 0.3333, 0.5, 0.2136], ["C", 0.5, 0.8333, 0.2136], ["C", 0.5, 0.3333, 0.2136], ["C", 0.6667, 0.6667, 0.2136], ["C", 0.8333, 0.0, 0.2136], ["C", 0.6667, 0.1667, 0.2136], ["C", 0.8333, 0.5, 0.2136], ["C", 0.0, 0.8333, 0.2136], ["C", 0.0, 0.3333, 0.2136], ["H", 0.1667, 0.6667, 0.2349], ["H", 0.3333, 0.0, 0.2349], ["H", 0.1667, 0.1667, 0.2349], ["H", 0.3333, 0.5, 0.2349], ["H", 0.5, 0.8333, 0.2349], ["H", 0.5, 0.3333, 0.2349], ["H", 0.6667, 0.6667, 0.2349], ["H", 0.8333, 0.0, 0.2349], ["H", 0.6667, 0.1667, 0.2349], ["H", 0.8333, 0.5, 0.2349], ["H", 0.0, 0.8333, 0.2349], ["H", 0.0, 0.3333, 0.2349], ["O", 0.6039, 0.6499, 0.9154], ["O", 0.644, 0.2288, 0.8229], ["Ta", 0.6678, 0.4912, 0.6028], ["O", 0.46, 0.8034, 0.923], ["O", 0.595, 0.6189, 0.6761], ["O", 0.3009, 0.5207, 0.9261], ["O", 0.47, 0.0034, 0.9683], ["O", 0.7723, 0.4899, 0.6348], ["O", 0.1478, 0.1604, 0.6222], ["O", 0.737, 0.4667, 0.9144], ["O", 0.2566, 0.8515, 0.9109], ["Ta", 0.7527, 0.6314, 0.6556], ["O", 0.4289, 0.0221, 0.6737], ["O", 0.1691, 0.9505, 0.6968], ["Ta", 0.2667, 0.8364, 0.8694], ["O", 0.9789, 0.2828, 0.6289], ["O", 0.6353, 0.0888, 0.6355], ["O", 0.3892, 0.9271, 0.7286], ["O", 0.1714, 0.3233, 0.5799], ["Nb", 0.786, 0.3634, 0.7985], ["O", 0.983, 0.0382, 0.9645], ["O", 0.4862, 0.3526, 0.6226], ["Nb", 0.9799, 0.7977, 0.7006], ["O", 0.0859, 0.2186, 0.9196], ["O", 0.9233, 0.4171, 0.729], ["O", 0.3287, 0.1813, 0.5792], ["Nb", 0.9445, 0.4731, 0.6967], ["O", 0.5336, 0.3607, 0.8655], ["O", 0.9695, 0.7597, 0.7387], ["Nb", 0.2294, 0.6444, 0.9173], ["O", 0.6079, 0.1711, 0.7129], ["Nb", 0.6395, 0.122, 0.6718], ["Ta", 0.5172, 0.1933, 0.8523], ["O", 0.8774, 0.7681, 0.8148], ["Nb", 0.5842, 0.927, 0.6087], ["O", 0.7578, 0.0137, 0.9148], ["O", 0.1833, 0.8512, 0.966], ["O", 0.1245, 0.8804, 0.7855], ["Ta", 0.3252, 0.996, 0.9428], ["O", 0.7942, 0.311, 0.6755], ["Ta", 0.5458, 0.7684, 0.6778], ["O", 0.8567, 0.5598, 0.7798], ["Ta", 0.8796, 0.6723, 0.8454], ["O", 0.3428, 0.6718, 0.9678], ["O", 0.0331, 0.5321, 0.5794], ["Ta", 0.3011, 0.8715, 0.6966], ["O", 0.3788, 0.8277, 0.6158], ["O", 0.5283, 0.0099, 0.5799], ["O", 0.6831, 0.6593, 0.6238], ["Nb", 0.5808, 0.101, 0.7464], ["O", 0.7318, 0.6356, 0.8693], ["O", 0.8814, 0.909, 0.7123], ["O", 0.557, 0.8024, 0.6424], ["O", 0.3455, 0.04, 0.8692], ["Nb", 0.6044, 0.4956, 0.8975], ["Nb", 0.738, 0.8811, 0.7359], ["O", 0.0624, 0.7716, 0.8617], ["O", 0.7185, 0.0396, 0.7479], ["Nb", 0.2573, 0.2642, 0.9373], ["O", 0.9165, 0.3175, 0.796], ["O", 0.8505, 0.1656, 0.5794], ["O", 0.6567, 0.2669, 0.7672], ["O", 0.0386, 0.588, 0.9242], ["O", 0.8077, 0.143, 0.9703], ["O", 0.0011, 0.4864, 0.9705], ["Nb", 0.5812, 0.9983, 0.9009], ["O", 0.8449, 0.6255, 0.9655], ["O", 0.4254, 0.3625, 0.9152], ["O", 0.5064, 0.0879, 0.9213], ["Nb", 0.4999, 0.6727, 0.9452], ["O", 0.3211, 0.6526, 0.5775], ["O", 0.637, 0.1534, 0.8747], ["O", 0.3335, 0.165, 0.9669], ["O", 0.1137, 0.6032, 0.6321], ["Nb", 0.1998, 0.694, 0.5985], ["O", 0.1007, 0.6936, 0.6975], ["O", 0.6469, 0.8138, 0.9673], ["O", 0.1718, 0.8302, 0.5795], ["Nb", 0.3123, 0.3034, 0.6054], ["O", 0.4682, 0.8746, 0.8732], ["Nb", 0.9591, 0.1192, 0.6047], ["O", 0.2317, 0.084, 0.9242], ["O", 0.6376, 0.8363, 0.5807], ["O", 0.7788, 0.8028, 0.7658], ["O", 0.8001, 0.9855, 0.6212], ["O", 0.6681, 0.3476, 0.5795], ["O", 0.9142, 0.8112, 0.6638], ["O", 0.99, 0.0045, 0.5789], ["O", 0.6949, 0.3379, 0.9675], ["O", 0.3574, 0.7309, 0.6841], ["Ta", 0.8588, 0.469, 0.9457], ["O", 0.6754, 0.9761, 0.6853], ["O", 0.4974, 0.4856, 0.5802], ["Ta", 0.9024, 0.1445, 0.9388], ["O", 0.5724, 0.7527, 0.7201], ["O", 0.1849, 0.3261, 0.9677], ["Nb", 0.9242, 0.7505, 0.7758], ["O", 0.2953, 0.8332, 0.83], ["O", 0.0922, 0.4363, 0.6813], ["Nb", 0.1253, 0.4416, 0.6442], ["O", 0.8508, 0.5027, 0.8314], ["O", 0.4467, 0.9875, 0.7778], ["O", 0.219, 0.6373, 0.8808], ["O", 0.4897, 0.5123, 0.9666], ["O", 0.8791, 0.3022, 0.93], ["O", 0.8354, 0.5846, 0.691], ["Ta", 0.3069, 0.9553, 0.8025], ["O", 0.2897, 0.4537, 0.6307], ["O", 0.8104, 0.6411, 0.5796], ["O", 0.367, 0.1242, 0.8206]]}, "definitions": "The barrier for holes is the channel's valence edge less the insulator's, and that for electrons is the insulator's conduction edge less the channel's. By our own rule, the glass's valence edge passes over one filled level for every 20 anions, which in oxides usually puts it 0.2 to 0.7 eV under the highest, and with nitrogen can put it further. Its conduction edge passes over up to as many empty levels that are spread over fewer than ten atoms.", "run_times": ["r²SCAN and HSE06 on the channel's crystal (8 atoms): 8 s on 16 vCPUs (Intel Xeon).", "melt, quench and vibrations of the glass with PET-MAD, 6 runs (98 atoms): 1,903 to 2,252 s each on 4 vCPUs (AMD EPYC).", "r²SCAN relaxation of the glass in the DFT code, 6 runs (98 atoms): 242 to 1,054 s each on 16 vCPUs (AMD EPYC, Intel Xeon).", "levels of the glass in the DFT code, once with HSE06 and twice with dielectric-dependent PBE0, 6 runs (98 atoms): 221 to 472 s each on 16 vCPUs (AMD EPYC, Intel Xeon).", "melt and quench of the insulator on the channel with PET-MAD, 10 runs (278 atoms): 1,050 to 1,854 s each on 16 vCPUs (AMD EPYC).", "r²SCAN relaxation of the stack in the DFT code, 10 runs (374 atoms): 316 to 872 s each on 16 vCPUs (Intel Xeon)."]}